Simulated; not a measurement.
{"formula": "CrO3", "space_group": "Amm2", "property": "orbital make-up of the electronic states", "method": {"name": "r²SCAN+rVV10, with Löwdin's projections of the states", "program": "our DFT code", "known_error": "In our tests on 61 crystals, our DFT code and VASP agreed within 0.05 eV on a centre and 1 point on a share nine times in ten, but another choice of orbitals often changes a share by 10 to 60% of itself, and typically moves a centre by 0.1 eV, or by 0.3 for an early metal's d and 0.7 for a metal's p."}, "notes": ["Our DFT code projects the states on free atoms' orbitals, made orthogonal by Löwdin's method, and our own script averages over energy, so counts and shares are approximate.", "A shell's centre is the mean energy of the middle 80% of its filled states, over all its element's atoms, and its marks are the means around their 10% and 90% points. Its count includes its share of the bonds, so a formally empty shell has one too.", "What a shell has below the lowest energy that is counted, as in the 2s bands of N, O and F, is left out, so its count can be short.", "Energies are from the valence-band top, and states are counted down to −12 eV. A shell may have gaps between its marks, so its centre is a mean and needn't be a level. Weight in a distant band can pull a mark far out, and the centre too.", "The shares of the highest filled and the lowest empty state are means over any states that are degenerate with them. Those within 0.3 eV can differ, since a flatter band nearby can outweigh that state.", "The rest of the states lies in shells that aren't named, such as most elements' outer s, or in no orbital, as between the atoms. Most metals' empty p shells aren't projected on, so their neighbours' counts and shares take in part of that weight.", "The remaining notes are on the crystal's structure and ground state.", "The gap in r²SCAN+rVV10 is typically 20 to 30% too narrow, by our tests."], "values": {"filled_shells": {"Cr 3d": {"electrons_per_atom": 3.9, "centre_eV": -3.97, "lower_mark_eV": -5.0, "upper_mark_eV": -2.5}, "O 2p": {"electrons_per_atom": 4.5, "centre_eV": -2.58, "lower_mark_eV": -4.7, "upper_mark_eV": -0.7}}, "shares_within_0.3_eV_of_the_valence_band_top_percent": {"O 2p": 99, "the rest": 1}, "shares_within_0.3_eV_of_the_conduction_band_bottom_percent": {"Cr 3d": 66, "O 2p": 31, "the rest": 3}, "shares_of_the_highest_filled_state_percent": {"O 2p": 99, "the rest": 1}, "shares_of_the_lowest_empty_state_percent": {"Cr 3d": 72, "O 2p": 25, "the rest": 3}}, "structure": {"cell": {"a": 3.04, "b": 7.381, "c": 5.146}, "sites": [["Cr", "2a", 0, 0, 0], ["O", "2b", 0.5, 0, 0.172], ["O", "4d", 0, 0.1695, 0.8173]], "relaxed_in": "r²SCAN+rVV10", "starting_structure": "a calculated one from the Alexandria database"}, "ground_state": {"method": "r²SCAN+rVV10", "program": "our DFT code", "energy_above_hull_meV_per_atom": 101, "magnetic_order": "none"}, "notes_on_the_results": {"notes": ["The remaining notes are on the crystal's structure and ground state.", "Another structure of this formula, one from the Materials Project in space group Ama2, lies 59 meV per atom below the crystal."]}, "run_times": {"this_property": ["Our DFT code, r²SCAN+rVV10 single point with density of states (4 atoms, 288 k-points, 3,042-point k-mesh for the density of states): 34 s on 4 vCPUs (Intel Xeon)."]}}